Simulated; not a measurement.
{"formula": "RbBiP2S6", "space_group": "P2_1", "property": "refractive index and optical absorption", "method": {"name": "r²SCAN with spin–orbit coupling, by independent particles, with the shift that would give HSE06's gap without the coupling, and without excitons, local fields or phonons", "program": "dft", "known_error": "In our tests it missed 15 measured gaps of compounds of Tl, Pb or Bi by 0.4 eV on average, mostly too low, and eight refractive indices were 4% too high."}, "notes": ["Each transition is smeared by 0.1 eV, which limits how well an onset is placed.", "The remaining notes are on the crystal's structure and ground state.", "Without spin–orbit coupling, the gap in r²SCAN+rVV10 of a compound of Pb, Bi or Po can be far wider than the real one, as it is in PbTe and Bi₂Te₃.", "With spin–orbit coupling a gap in r²SCAN+rVV10 is usually too narrow, so it needn't be nearer the real one than the gap without."], "values": {"refractive_index_at_long_wavelengths": 2.54, "electronic_permittivity": 6.43, "refractive_index_at_589_nm": 2.81, "refractive_index_at_589_nm_by_polarisation": {"at 21° from a": 2.77, "along b": 2.82, "at 24° from c": 2.84}, "birefringence_at_long_wavelengths": 0.063, "birefringence_at_589_nm": 0.073, "abbe_number": null, "onset_of_direct_absorption_at_1_per_μm_eV": 2.55, "onset_above_band_gap_eV": 0.09, "onset_of_direct_absorption_at_10_per_μm_eV": 2.72, "direct_absorption_at_589_nm_per_μm": 0, "efficiency_of_an_ideal_solar_cell_0.5_μm_thick_by_direct_absorption_percent": 11.0}, "structure": {"cell": {"a": 6.689, "b": 7.351, "c": 10.148, "beta": 92.77}, "sites": [["Rb", "2a", 0.211, 0, 0.0012], ["Bi", "2a", 0.283, 0.2328, 0.4833], ["P", "2a", 0.1836, 0.7047, 0.3298], ["P", "2a", 0.2873, 0.4718, 0.2082], ["S", "2a", 0.0786, 0.2942, 0.7475], ["S", "2a", 0.0761, 0.2805, 0.2407], ["S", "2a", 0.1537, 0.5892, 0.5132], ["S", "2a", 0.3055, 0.5459, 0.0226], ["S", "2a", 0.4099, 0.8926, 0.3304], ["S", "2a", 0.4565, 0.89, 0.6881]], "relaxed_in": "r²SCAN+rVV10", "starting_structure": "a guess, made by putting other elements into another crystal's structure, and relaxing or resizing it with learned potentials"}, "ground_state": {"method": "r²SCAN+rVV10", "program": "dft", "energy_above_hull_meV_per_atom": 0, "magnetic_order": "none"}, "notes_on_the_results": {"notes": ["Every transition is moved up by 0.57 eV, which without the coupling would make the least direct gap 3.21 eV, as in HSE06. The coupling narrows r²SCAN's least direct gap by 0.66 eV, to 1.98 eV, which the shift makes 2.55 eV. It narrows r²SCAN's band gap by 0.72 eV, and the same change turns the 3.18 eV in HSE06 into 2.45 eV.", "The polarisations' onsets lie close together: their spread, from where one reaches 1 per μm to where all do, is 0.01 eV.", "Up to 10 eV, the mean ε₂, smoothed by 0.1 eV, has peaks of 5.1 at 3.1 eV, 8.2 at 5.7 eV and 6.0 at 8.7 eV.", "The mean index rises by 0.4549 from 656 to 486 nm, for an Abbe number of 4.0, which doesn't count, since the crystal absorbs at or near those wavelengths.", "Sunlight (AM1.5G) offers 6.8 mA/cm² above the band gap of 2.45 eV, of which a film 500 nm thick on a mirror, with no reflection at its front, absorbs 5.6 by direct transitions. With only the radiative loss of a perfect absorber with that gap, a film's efficiency would be 11.0%.", "Without the coupling, by the same functional and shift, absorption would reach 1 per μm at 3.26 eV, which is 0.08 eV above its band gap of 3.18 eV; the index at 589 nm would be 2.66; the Abbe number would be 10.5; a film's efficiency would be 2.5%."]}, "run_times": {"this_property": ["r²SCAN single point (20 atoms, 24 k-points): 17 s on 4 vCPUs (Intel Xeon).", "r²SCAN single point (20 atoms, 90 k-points): 23 s on 16 vCPUs (Intel Xeon).", "r²SCAN single point with band energies, 2 runs (20 atoms, 24 k-points): 13 s (bands at 58 k-points) and 30 s (bands at 53 k-points) on 16 vCPUs.", "HSE06 single point with band energies (20 atoms, 24 k-points, bands at 9 k-points): 44 s on 32 vCPUs (Intel Xeon).", "r²SCAN+SOC single point with band energies (20 atoms, 24 k-points, with a search for the band edges over many further k-points): 43 s on 16 vCPUs (Intel Xeon).", "r²SCAN+SOC single point with independent-particle optics (20 atoms, 60 k-points, 480-point k-mesh for the optics, 322 bands): 20 min on 16 vCPUs (Intel Xeon).", "r²SCAN single point with independent-particle optics (20 atoms, 60 k-points, 480-point k-mesh for the optics, 161 bands): 4.0 min on 16 vCPUs (Intel Xeon).", "r²SCAN single point with independent-particle optics (20 atoms, 36 k-points, 18-point k-mesh for the optics, 161 bands, k·p interpolation between the k-points): 2.4 min on 4 vCPUs (Intel Xeon).", "Together these used 7.6 vCPU-hours."]}}